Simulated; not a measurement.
{"formula": "Sn4As3Se", "space_group": "Cmmm", "property": "optical response and colour of a metal", "method": {"name": "r²SCAN+rVV10", "program": "dft", "known_error": "In our tests on 21 metals, its reflectance near 633 nm missed the measured one by 4 percentage points in the median, but by 19 to 28 in copper, TiN and AuAl₂, and in an earlier test by 38 in VN."}, "notes": ["The spectrum is that of independent particles, without local fields or spin–orbit coupling. The free electrons' damping isn't calculated, but taken as 0.1 eV. The transitions between bands are smeared by 0.1 eV, and their lifetimes, which would smooth peaks and dips, are left out.", "A reflectance is a flat surface's at normal incidence, and the colour is that of its mirror reflection in daylight. They and ε are means over polarisations. The film is free-standing and has that mean ε, and the sunlight is AM1.5G. The sphere is far smaller than the wavelength, and a value for a range is a mean over photon energy. The dip is the lowest clear local minimum from 390 to 750 nm, and its place is only rough.", "The lowest plasmon is taken as the first energy at which ε₁ rises through zero with an ε₂ under 2, or under 5 if that zero is sharp. The strongest peak of energy loss can lie far higher. Over 8 eV ε₁ often grazes zero, so the plasmon can be many eV wide, and another zero could have counted. Its energy hasn't been tested against measurement."], "values": {"unscreened_plasma_energy_of_free_electrons_eV": 6.72, "least_unscreened_plasma_energy_over_polarisations_eV": 6.62, "polarisation_of_plasmon_and_onset": "none, as they are those of the mean ε", "lowest_plasmon_eV": 15.99, "interband_onset_eV": null, "reflectance_percent": {"450 nm": 69, "550 nm": 73, "633 nm": 67, "650 nm": 65}, "permittivity_at_633_nm": {"ε1": 0.3, "ε2": 47}, "dip_in_reflectance": {"wavelength_nm": 470, "reflectance_percent": 68}, "interband_ε2": {"0.5 eV": 141, "0.75 eV": 36, "1 eV": 8.5, "1.25 eV": 7.0, "1.5 eV": 14, "2 eV": 47, "3 eV": 18, "5 eV": 3.0}, "colour_CIELAB": {"L*": 87, "a*": -2, "b*": 1, "C*": 3}, "sunlight_absorbed_by_an_opaque_piece_percent": 29, "daylight_through_a_10_nm_film_percent": 10, "width_of_hyperbolic_range_eV": 0.0, "absorption_of_a_small_sphere_in_water_um2_per_um3": {"400 to 700 nm": 8.2, "700 to 1350 nm": 5.2}, "mean_interband_ε2_from_800_to_2500_nm": 30}, "structure": {"cell": {"a": 8.165, "b": 11.618, "c": 4.072}, "sites": [["Sn", "4g", 0.2585, 0, 0], ["Sn", "4j", 0, 0.2555, 0.5], ["As", "2c", 0.5, 0, 0.5], ["As", "4e", 0.25, 0.25, 0], ["Se", "2d", 0, 0, 0.5]], "relaxed_in": "r²SCAN+rVV10", "starting_structure": "a calculated one from the Alexandria database"}, "ground_state": {"method": "r²SCAN+rVV10", "program": "dft", "energy_above_hull_meV_per_atom": 35, "magnetic_order": "none"}, "notes_on_the_results": {"notes": ["The free electrons' plasma energy is 6.72 eV (6.6 along a, 6.9 along b and 6.7 along c). The mean ε₁ first rises through zero at 1.43 eV, but with an ε₂ of 13 that is too damped to count as a plasmon. The lowest zero that is sharp, or has little loss, is the plasmon at 15.99 eV.", "Up to 8 eV, the mean ε₂ of the transitions between bands has local peaks of 47 at 2.0 eV and 4.6 at 7.0 eV. It is already over 1 at 0.3 eV, the lowest energy that is looked at, so no onset is given. A clear window, in which it stays under 1 just above the plasmon, is looked for only where the plasmon lies under 5 eV.", "At 633 nm, by axis, ε is −0.02 + 47i along a, 4.9 + 48i along b and −4.0 + 47i along c. Depending on the polarisation, it reflects 67% along a, 65% along b and 68% along c, a contrast of 2 points by the unrounded values.", "Between 0.5 and 5 eV, a small sphere of it in water absorbs with its most prominent peak at 1.40 eV, where its cross-section for each volume is 10 μm² per μm³ and ε is −6.9 + 12i for the polarisation that absorbs most. By 5 eV that cross-section has risen further, to 169. The sphere's plasmon needs ε₁ near −3.5 and a small ε₂.", "From 1.33 eV to 1.48 eV, ε₁ is negative for one polarisation and positive for another, and that is the widest of several such stretches. But to count as hyperbolic it has to be larger in size than ε₂ in both, and no such range is 0.05 eV wide. Within that stretch it comes nearest at 1.40 eV, where ε is −6.9 + 12i along a, 5.6 + 11i along b and −6.5 + 13i along c."]}, "run_times": {"this_property": ["r²SCAN+rVV10 single point with independent-particle optics (8 atoms, 324 k-points, 115 bands, k·p interpolation between the k-points): 4.1 min on 4 vCPUs (Intel Xeon)."]}}